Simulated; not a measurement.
{"formula": "YMn2AlO2(BO3)2", "space_group": "Pc", "property": "orbital make-up of the electronic states", "method": {"name": "r²SCAN+U (U = 1.7 eV on Mn), with Löwdin's projections of the states", "program": "our DFT code", "known_error": "In our tests on eleven compounds of Cr to Ni, VASP's U, which acts on other orbitals than our DFT code's, gave the d states 1 to 9 points more of the valence edge, in one made the lowest empty state another band's, and moved the d states' centre up by up to 0.4 eV and the anion's p down by up to 0.6 in the five where those were compared, while another choice of orbitals often changes a share by 10 to 60% of itself."}, "notes": ["Our DFT code projects the states on free atoms' orbitals, made orthogonal by Löwdin's method, and our own script averages over energy, so counts and shares are approximate.", "A shell's centre is the mean energy of the middle 80% of its filled states, over all its element's atoms, and its marks are the means around their 10% and 90% points. Its count includes its share of the bonds, so a formally empty shell has one too.", "What a shell has below the lowest energy that is counted, as in the 2s bands of N, O and F, is left out, so its count can be short.", "Energies are from the valence-band top, and states are counted down to −12 eV. A shell may have gaps between its marks, so its centre is a mean and needn't be a level. Weight in a distant band can pull a mark far out, and the centre too.", "The U lowers the filled states of the shell that it acts on and raises the empty ones, so these figures depend on its size.", "The shares of the highest filled and the lowest empty state are means over any states that are degenerate with them. Those within 0.3 eV can differ, since a flatter band nearby can outweigh that state.", "The d shell of Y is wide enough to take in part of the neighbours' states, so its weight in the filled states can be too high.", "The remaining notes are on the crystal's structure and ground state.", "In our tests on oxides of divalent Mn or Ni, the gap in r²SCAN with a U was mostly too narrow, by up to 1.8 eV.", "r²SCAN+U can choose the wrong magnetic order, or give one to a crystal that really has none."], "caution": "Some of these results are doubtful; see the notes after them.", "structure": {"cell": {"a": 3.327, "b": 9.801, "c": 9.854, "beta": 109.53}, "sites": [["Y", "2a", 0, 0.1423, 0], ["Mn", "2a", 0.2496, 0.351, 0.7603], ["Mn", "2a", 0.4121, 0.1703, 0.4029], ["Al", "2a", 0.696, 0.3692, 0.1635], ["B", "2a", 0.7157, 0.0631, 0.715], ["B", "2a", 0.8731, 0.4184, 0.4607], ["O", "2a", 0.2206, 0.2799, 0.2042], ["O", "2a", 0.4816, 0.2845, 0.9839], ["O", "2a", 0.5765, 0.0143, 0.5765], ["O", "2a", 0.7416, 0.1998, 0.7512], ["O", "2a", 0.7665, 0.4829, 0.3273], ["O", "2a", 0.84, 0.0278, 0.3278], ["O", "2a", 0.8663, 0.4806, 0.5855], ["O", "2a", 0.9913, 0.2844, 0.4755]], "relaxed_in": "r²SCAN+U (U = 1.7 eV on Mn)", "starting_structure": "a calculated one from the Materials Project"}, "values": {"filled_shells": {"Y 4d": {"electrons_per_atom": 1.2, "centre_eV": -4.51, "lower_mark_eV": -7.1, "upper_mark_eV": -2.4}, "Mn 3d": {"electrons_per_atom": 5.2, "centre_eV": -2.52, "lower_mark_eV": -5.0, "upper_mark_eV": -0.5}, "Al 3p": {"electrons_per_atom": 0.7, "centre_eV": -5.31, "lower_mark_eV": -7.7, "upper_mark_eV": -3.3}, "B 2p": {"electrons_per_atom": 1.0, "centre_eV": -6.09, "lower_mark_eV": -7.2, "upper_mark_eV": -3.9}, "O 2p": {"electrons_per_atom": 5.1, "centre_eV": -4.23, "lower_mark_eV": -7.2, "upper_mark_eV": -2.0}}, "shares_within_0.3_eV_of_the_valence_band_top_percent": {"Mn 3d": 54, "O 2p": 40, "B 2p": 1, "Y 4d": 1, "the rest": 4}, "shares_within_0.3_eV_of_the_conduction_band_bottom_percent": {"Y 4d": 14, "O 2p": 4, "Mn 3d": 3, "Al 3p": 2, "B 2p": 1, "the rest": 77}, "shares_of_the_highest_filled_state_percent": {"Mn 3d": 53, "O 2p": 43, "B 2p": 1, "the rest": 3}, "shares_of_the_lowest_empty_state_percent": {"Y 4d": 8, "Mn 3d": 3, "O 2p": 2, "Al 3p": 1, "the rest": 86}}, "ground_state": {"method": "r²SCAN+U", "program": "our DFT code", "energy_above_hull_meV_per_atom": 67, "magnetic_order": "antiferromagnetic"}, "notes_on_the_results": {"notes": ["The rest of the states lies in shells that aren't named, such as most elements' outer s, or in no orbital, as between the atoms. At the conduction-band bottom it is so large that the named shells are a poor description. Most metals' empty p shells aren't projected on, so their neighbours' counts and shares take in part of that weight."]}, "run_times": {"this_property": ["Our DFT code, r²SCAN+U single point with density of states (56 atoms, 36 k-points, 324-point k-mesh for the density of states, spin-polarised): 8.2 min on 16 vCPUs (AMD EPYC)."]}}